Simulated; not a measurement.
{"formula": "Y8Zr", "space_group": "I4/mmm", "property": "magnetic moments under pressure", "method": {"name": "r²SCAN, from cells of slightly less and more volume with the shape and atoms relaxed, at 0 K", "program": "dft", "known_error": "In our tests of r²SCAN on three strongly magnetic metals, the net moment's fall with pressure was within 12% of the measured one in two of them, but three times too small in YFe₂, and in 29 crystals whose d ln m/d ln V was 1 or more, another meta-GGA found no magnetic order in half, and typically differed by a factor of two in the rest."}, "notes": ["The remaining notes are on the crystal's structure and ground state.", "r²SCAN can give a metal moments that are too large, or that the real one lacks, and can choose the wrong order."], "caution": "Some of these results are doubtful; see the notes after them.", "values": {"log_moment_slope_with_log_volume": 1.91, "hydrostatic_bulk_modulus_GPa": 40.1}, "structure": {"cell": {"a": 10.607, "c": 5.129}, "sites": [["Y", "8h", 0.3396, 0.3396, 0], ["Y", "8i", 0.3228, 0, 0], ["Zr", "2a", 0, 0, 0]], "relaxed_in": "r²SCAN", "starting_structure": "a calculated one from the Alexandria database"}, "ground_state": {"method": "r²SCAN", "program": "dft", "energy_above_hull_meV_per_atom": 102, "magnetic_order": "antiferromagnetic"}, "notes_on_the_results": {"notes": ["With 2% less and more volume (steps of 0.02 in ln V), and the shape and atoms relaxed, in the same magnetic order, the pressure changes by +0.82 and −0.78 GPa, which is a bulk modulus of 40.1 GPa. Each 1% of volume changes a by 0.31% and c by 0.38%.", "The integral of the spin density's size, which is 0.49 μB per atom, changes by −3.92% when squeezed and by +3.70% when stretched, so d ln m/d ln V is 1.91.", "Its elastic constants didn't settle whether the structure is mechanically stable, and these results are for it with its symmetry kept."]}, "run_times": {"this_property": ["r²SCAN relaxation in a fixed cell, 8 runs (9 atoms, 320 k-points, spin-polarised): from 70 s (2 steps) to 2.6 min (3 steps) on 16 vCPUs (Intel Xeon), summing to 15 min."]}}